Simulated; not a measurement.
{"formula": "Hf2TiS6", "space_group": "C2/m", "property": "point defect", "of": {"defect": "interstitial Ti"}, "method": {"name": "HSE06 supercell at one k-point, with the atoms held where r²SCAN+rVV10 left them after a search in PBEsol, and corrected for its size", "program": "VASP 6.6.1, with our DFT code for the band gap and the permittivities, and pydefect 0.10.1 for the correction"}, "notes": ["Only its likeliest places were calculated, so a lower one may have been missed. Only the nearest neighbours are listed, so longer bonds may be left out.", "A shallow level's depth isn't the hybrid's own, since the model takes its mass and permittivity from the study in r²SCAN."], "caution": "Some of these results are doubtful; see the notes after them.", "structure": {"cell": {"a": 13.21, "b": 3.564, "c": 8.495, "beta": 105.65}, "sites": [["Hf", "4i", 0.3342, 0, 0.6719], ["Ti", "2a", 0, 0, 0], ["S", "4i", 0.0262, 0, 0.2949], ["S", "4i", 0.306, 0, 0.3623], ["S", "4i", 0.3689, 0, 0.9778]], "relaxed_in": "r²SCAN+rVV10", "starting_structure": "a calculated one from the Alexandria database"}, "values": {"host_band_gap_eV": 1.31, "stable_charges": [4, 3, 2, 1, 0], "further_charges_may_be_stable": true, "transition_levels": [{"charges": "+4/+3", "above_valence_band_eV": 1.23, "below_conduction_band_eV": 0.08, "kind": "shallow donor"}, {"charges": "+3/+2", "above_valence_band_eV": 1.26, "below_conduction_band_eV": 0.04, "kind": "shallow donor"}, {"charges": "+2/+1", "above_valence_band_eV": 1.29, "below_conduction_band_eV": 0.02, "kind": "shallow donor"}, {"charges": "+1/0", "above_valence_band_eV": 1.31, "below_conduction_band_eV": 0.0, "kind": "shallow donor"}]}, "ground_state": {"method": "r²SCAN+rVV10", "program": "our DFT code", "energy_above_hull_meV_per_atom": 14, "magnetic_order": "none"}, "notes_on_the_results": {"notes": ["Charges from +4 to +2 were calculated, in a supercell of 54 atoms whose images lie 10.7 Å apart. There, at one mean-value k-point, away from Γ, VASP relaxed nine defect structures with PBEsol, and then, with r²SCAN+rVV10, the best at each charge that the defect held. A relaxation stops, often at its first step in the second functional, once it is predicted to gain under 4 meV more in the first or 8 meV in the second, and that gain is counted. One that runs out of steps may have up to 50 meV left. The size correction (after Kumagai and Oba) uses a static permittivity of 6 to over 200 by axis.", "VASP then ran HSE06 on three of the defect's structures and on the perfect cell, with the atoms held. Those are the states that were stable in r²SCAN or might become so, with any other spin that lay lowest in PBEsol but that neither of the two could hold, and the hybrid hasn't tested any other charge. The valence-band top is the perfect cell's highest level, moved by r²SCAN's step from its k-point to the true top, and the gap of 1.3 eV is HSE06's by our DFT code. These values leave out spin–orbit coupling, which hardly changes the ground state's gap.", "As the Fermi level rises through the gap, the defect's charge goes from +4 to +3, then +2, then +1, then 0. (+4/+3) is shallow: no deeper state of its electron was found, and a hydrogen-like model with a calculated band mass of 0.8 free-electron masses binds it by roughly 0.08 eV. (+3/+2) is shallow: no deeper state of its electron was found, and a hydrogen-like model with a calculated band mass of 0.8 free-electron masses binds it by roughly 0.045 eV. (+2/+1) is shallow: no supercell had that charge, and a hydrogen-like model with a calculated band mass of 0.8 free-electron masses binds it by roughly 0.02 eV. (+1/0) is shallow: no supercell had that charge, and a hydrogen-like model with a calculated band mass of 0.8 free-electron masses binds it by under 0.01 eV. No negative state was found to be stable in the gap.", "Counting from the valence-band top, the study from r²SCAN+rVV10's energies, in the same gap, has (+4/+3) shallow, about 0.08 eV from the conduction-band bottom by a hydrogen-like model; (+3/+2) shallow, about 0.045 eV from the conduction-band bottom by a hydrogen-like model; (+2/+1) shallow, about 0.02 eV from the conduction-band bottom by a hydrogen-like model; (+1/0) shallow, under 0.01 eV from the conduction-band bottom by a hydrogen-like model.", "At a charge of +4, it has 6 S at 2.37 to 2.50 Å.", "Where Ti has a partly filled d or f shell, its levels are less sure, since its structures and spins come from semilocal functionals, and a hybrid too can misplace such a shell. No run was made at a charge of +1 and 0, so a deeper state there isn't ruled out. No run was made at a negative charge, since the search stops where PBEsol shows no level of the defect's own for more electrons, so such a state isn't ruled out.", "The remaining notes are on the crystal's structure and ground state.", "At its size, the gap in r²SCAN+rVV10 is typically 20 to 40% too narrow, by our tests, and can be under half the real one."], "on_the_method": {"known_error": "This sort of defect wasn't checked systematically, but donors' levels deeper than 0.1 eV were 0.3 eV from measured ones on average, and anion vacancies' 0.5 eV."}}, "run_times": {"this_property": ["Our DFT code, r²SCAN single point, 2 runs (9 atoms): 7 s (60 k-points) and 16 s (225 k-points) on 4 vCPUs (AMD EPYC).", "Our DFT code, r²SCAN single point with band energies (9 atoms, 120 k-points, bands at 206 k-points): 10 s on 16 vCPUs (AMD EPYC).", "Our DFT code, r²SCAN single point with band energies (9 atoms, 120 k-points, bands at 52 k-points): 15 s on 4 vCPUs (AMD EPYC).", "Our DFT code, HSE06 single point with band energies (9 atoms, 96 k-points, bands at 8 k-points): 60 min on 16 vCPUs (AMD EPYC).", "Our DFT code, r²SCAN single point with band energies (9 atoms, 135 k-points, bands at 4 k-points): 9 s on 4 vCPUs (AMD EPYC).", "Our DFT code, r²SCAN DFPT Γ-point phonons, permittivity and Born charges with their ground state (9 atoms, 225 k-points, further k-points of its own for the field's response): 67 s on 16 vCPUs (AMD EPYC).", "Our DFT code, r²SCAN DFPT Γ-point phonons with their ground state (9 atoms, 960 k-points): 1.7 min on 16 vCPUs (AMD EPYC).", "pydefect, finite-size charge corrections, 20 runs: 2 to 6 s each on 4 vCPUs, summing to 62 s.", "Its runs, timed or not, include those on the perfect crystal, and the semilocal search for the defect's structures."]}}